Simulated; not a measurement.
{"formula": "La3InGe2", "space_group": "Immm", "property": "optical response and colour of a metal", "method": {"name": "r²SCAN", "program": "dft", "known_error": "In our tests on 21 metals, its reflectance near 633 nm missed the measured one by 4 percentage points in the median, but by 19 to 28 in copper, TiN and AuAl₂, and in an earlier test by 38 in VN."}, "notes": ["The spectrum is that of independent particles, without local fields or spin–orbit coupling. The free electrons' damping isn't calculated, but taken as 0.1 eV. The transitions between bands are smeared by 0.1 eV, and their lifetimes, which would smooth peaks and dips, are left out.", "A reflectance is a flat surface's at normal incidence, and the colour is that of its mirror reflection in daylight. They and ε are means over polarisations. The film is free-standing and has that mean ε, and the sunlight is AM1.5G. The sphere is far smaller than the wavelength, and a value for a range is a mean over photon energy. The dip is the lowest clear local minimum from 390 to 750 nm, and its place is only rough.", "These are the figures of the magnetic order that is given, and can change much with that order. The plasma energy and colour can be far off if the moments are false. r²SCAN misplaces the f levels of La, so the transitions from or to them are unreliable.", "The lowest plasmon is taken as the first energy at which ε₁ rises through zero with an ε₂ under 2, or under 5 if that zero is sharp. The strongest peak of energy loss can lie far higher. Over 8 eV ε₁ often grazes zero, so the plasmon can be many eV wide, and another zero could have counted. Its energy hasn't been tested against measurement."], "caution": "The crystal's structure or ground state is in some doubt; see the notes after the results.", "structure": {"cell": {"a": 4.549, "b": 4.674, "c": 16.357}, "sites": [["La", "2a", 0, 0, 0], ["La", "4j", 0.5, 0, 0.3266], ["In", "2c", 0.5, 0.5, 0], ["Ge", "4j", 0.5, 0, 0.1393]], "relaxed_in": "r²SCAN", "starting_structure": "a calculated one from the Alexandria database"}, "values": {"unscreened_plasma_energy_of_free_electrons_eV": 1.98, "least_unscreened_plasma_energy_over_polarisations_eV": 1.62, "polarisation_of_plasmon_and_onset": "along b", "lowest_plasmon_eV": 12.22, "interband_onset_eV": null, "reflectance_percent": {"450 nm": 53, "550 nm": 49, "633 nm": 48, "650 nm": 49}, "permittivity_at_633_nm": {"ε1": 4.0, "ε2": 17}, "dip_in_reflectance": {"wavelength_nm": 600, "reflectance_percent": 48}, "interband_ε2": {"0.5 eV": 37, "0.75 eV": 27, "1 eV": 33, "1.25 eV": 26, "1.5 eV": 25, "2 eV": 17, "3 eV": 12, "5 eV": 8.4}, "colour_CIELAB": {"L*": 75, "a*": 0, "b*": -4, "C*": 4}, "sunlight_absorbed_by_an_opaque_piece_percent": 48, "daylight_through_a_10_nm_film_percent": 25, "width_of_hyperbolic_range_eV": 0.0, "absorption_of_a_small_sphere_in_water_um2_per_um3": {"400 to 700 nm": 15, "700 to 1350 nm": 5.0}, "mean_interband_ε2_from_800_to_2500_nm": 29}, "ground_state": {"method": "r²SCAN", "program": "dft", "energy_above_hull_meV_per_atom": 108, "magnetic_order": "ferromagnetic", "kind_of_order_is_decided_in_this_method": false}, "notes_on_the_results": {"notes": ["The free electrons' plasma energy is 1.98 eV (1.6 along a, 2.4 along b and 1.8 along c). The plasmon is given for light polarised along b, where the crystal conducts best. That polarisation's ε₁ first rises through zero at 0.36 eV, but with an ε₂ of 42 that is too damped to count as a plasmon. The lowest zero that is sharp, or has little loss, is the plasmon at 12.22 eV.", "Up to 8 eV, the mean ε₂ of the transitions between bands has a local peak of 37 at 0.5 eV. For light polarised along b, the ε₂ of the transitions between bands is already over 1 at 0.3 eV, the lowest energy that is looked at, so no onset is given. A clear window, in which it stays under 1 just above the plasmon, is looked for only where the plasmon lies under 5 eV.", "At 633 nm, depending on the polarisation, it reflects 44% along a, 49% along b and 53% along c, a contrast of 9 points.", "The absorption of a small sphere of it in water has no strong, clear peak between 0.5 and 5 eV, but rises to 59 μm² per μm³ by 5 eV. The sphere's plasmon needs ε₁ near −3.5 and a small ε₂.", "From 3.09 eV to 4.31 eV, ε₁ is negative for one polarisation and positive for another, and that is the widest of several such stretches. But to count as hyperbolic it has to be larger in size than ε₂ in both, and no such range is 0.05 eV wide. Within that stretch it comes nearest at 3.61 eV, where ε is 0.03 + 11i along a, 2.3 + 10i along b and −1.8 + 8.1i along c.", "The remaining notes are on the crystal's structure and ground state.", "The magnetic order is undecided, since the lowest states are too close to rank with confidence. DFT often gives a metal weak moments that the real one lacks, so this one's may not be real."]}, "run_times": {"this_property": ["r²SCAN single point with independent-particle optics (6 atoms, 512 k-points, 122 bands, k·p interpolation between the k-points, spin-polarised): 5.0 min on 4 vCPUs (Intel Xeon)."]}}